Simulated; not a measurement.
{"formula": "Ag3Sn", "space_group": "Fm-3m", "property": "Bader charges", "method": {"name": "r²SCAN, with Bader's analysis of the density", "program": "our DFT code", "known_error": "In our tests on over 100 crystals, our DFT code's and VASP's mean charges of an element differed by 0.01 e in the median, and by about 0.3 e at most, in perchlorates, where our DFT code's match a calculation with all the electrons."}, "notes": ["Sites are numbered by element in the order of the structure's list, and are given only where an element's atoms differ by 0.05 e or more.", "A Bader charge is not an oxidation state: in a salt it's usually smaller, and in an alloy it also counts how the atoms share the space.", "Our own script averages the atoms' charges, and gives any maximum of the density on a bond between two like atoms of a non-metal or metalloid to those atoms.", "Electrons between the atoms, as in an electride, count as an atom's unless the density has a maximum there.", "The values leave out spin–orbit coupling.", "The remaining notes are on the crystal's structure and ground state.", "r²SCAN puts grey tin, the reference for Sn, about 0.1 eV per atom too far below white tin, the metal (against the real difference in Mehl et al., arXiv:2010.07168). So a metal's formation energy can be about 0.1 eV too high for each Sn atom, as our fit to measured intermetallics also finds, with a wide scatter. That changes its energy above the hull only where elemental Sn is a competing phase."], "caution": "The crystal's structure or ground state is in some doubt; see the notes after the results.", "values": {"mean_charges_e": {"Ag": -0.07, "Sn": 0.22}, "charges_of_unlike_sites_e": {"Ag1": 0.01, "Ag2": -0.12}, "mean_basin_volumes_Å3": {"Ag": 18.3, "Sn": 21.1}}, "structure": {"cell": {"a": 6.723}, "sites": [["Ag", "4a", 0, 0, 0], ["Ag", "8c", 0.25, 0.25, 0.25], ["Sn", "4b", 0.5, 0.5, 0.5]], "relaxed_in": "r²SCAN", "starting_structure": "a calculated one from the Alexandria database"}, "ground_state": {"method": "r²SCAN", "program": "our DFT code", "energy_above_hull_meV_per_atom": 55, "magnetic_order": "none"}, "notes_on_the_results": {"notes": ["The remaining notes are on the crystal's structure and ground state.", "Another structure of this formula, one built by analogy in space group Cmcm, lies 37 meV per atom below the crystal.", "Another structure of this formula, a measured one (COD 9011118) in space group Pmmn, lies 35 meV per atom below the crystal."]}, "run_times": {"this_property": ["Our DFT code, r²SCAN single point with Bader charges (4 atoms, 14×14×14 k-mesh): 10 s on 4 vCPUs (AMD EPYC)."]}}